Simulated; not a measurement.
{"material": "amorphous SiO₂/largely crystalline HfO₂ with an oxide layer of 75% Sm and 25% Ta", "family": "dipole layers between amorphous silica and largely crystalline hafnia", "design": {"dopant": "Sm", "codopant": "Ta", "share": 25}, "added_cations_1e14_per_cm2": {"Sm": 5.44, "Ta": 1.81}, "method": "Learned potentials made this structure. NEP89 quenched the two films, and PET-MAD relaxed them, and then, with every mass set to 25 u, melted the middle of the stack at 5000 K, held it at 3200 K for 4.5 ps, cooled it to 1400 K in 9 ps and then to 100 K, and relaxed it. r²SCAN in our DFT code at 500 eV (PAW, Γ point, dipole correction) then relaxed it for up to 12 steps, towards 0.12 eV/Å. Atoms tagged 0 stayed where the potentials put them, and those tagged 2 moved as one body. The undoped stacks' and crystalline oxides' values were calculated beforehand in our DFT code, with the same PAW files. A threshold shift is the vacuum step of a blank, which is the same stack with a layer of HfO₂, less this stack's. The learned potential is poor for open 4f shells, so it melted Y in place of Sm, and only the DFT relaxation tells the two apart. There Sm is trivalent, with its 4f electrons held in the core, so their levels are left out of the gap.", "check_against_measurements": "This method missed its check: for six elements, differences between mean shifts were 0.32 V off, where 0.25 was allowed and predicting no change gives 0.44. That supports a large change's direction, and not its size. The other quantities are unchecked. No measured shift was compared for Sm.", "limits": "There is no silicon channel, gate metal or fixed charge, and the layer was put at the interface by hand. The potentials have no explicit long-range electrostatics. PET-MAD's energies favour large dipoles more than r²SCAN's do, so it probably exaggerates differences between layers. The slab's free faces can set its gap. The melt's height is fixed by an assumed volume for each oxide, which the added thickness mostly repeats.", "note": "This is one small glass. Its step scatters from glass to glass by 0.6 to 1.2 V, depending on the layer, so only the mean of many is a prediction. A state's shares are as our DFT code divides it among the atoms, and another division would give other shares.", "caution": "Some of these results are doubtful; see the notes after them.", "zero_of_the_shifts": "The blank only adds HfO₂ to HfO₂, which should shift nothing, yet its vacuum step lies 0.26 ± 0.05 V from that of the stack with no layer, for an unknown cause. So the zero of these shifts is unsure by about that much, and those from the blank were mostly more negative than the measured ones.", "threshold_shift_of_all_cells_V": {"mean": -0.351, "standard_error": 0.07, "cells": 128, "mean_from_the_stack_with_no_layer": -0.087}, "r2SCAN": {"vacuum_step_hafnia_less_silica_eV": -1.406, "slab_gap_eV": 4.32, "highest_filled_state_shares": {"O": 0.95, "Si": 0.0, "Hf": 0.05, "Sm": 0.0, "Ta": 0.0}, "lowest_empty_state_shares": {"O": 0.39, "Si": 0.01, "Hf": 0.06, "Sm": 0.06, "Ta": 0.48}, "threshold_shift_V": 0.49, "largest_force_left_eV_per_angstrom": 0.642, "dopants": {"Sm": {"effective_coordination_number": 5.62, "oxygen_bond_angstrom": 2.343, "share_of_its_oxygens_on_Si": 0.43, "share_of_its_oxygens_on_Hf": 0.46}, "Ta": {"effective_coordination_number": 4.07, "oxygen_bond_angstrom": 1.879, "share_of_its_oxygens_on_Si": 0.22, "share_of_its_oxygens_on_Hf": 0.22}}, "Si_O_Si_bridges": 42, "oxygens_on_one_Si": 12, "O_O_bonds": 0}, "structure_from_the_learned_potentials": {"cell_angstrom": [10.5, 10.5, 30.0], "elements": "O O O O O O O O O O Si O O Si O Si O Si Si Si O O Si O Si Si O O O O O O O O O Si Si Si Si O O O O Si Si Si Si O O O O O O Si O Si Si Si O Si Si O O O Si O O O O O O O O O Hf O O Hf O O O O Hf Hf O Hf Hf O O O O O O O Hf Hf Hf O O O Hf O O O O Hf O O O O O Hf Hf O O O O Hf O O O Hf Hf O O Hf Hf O O O Hf O Hf O O Hf Hf O Hf O Hf O O O O Sm Ta O Sm O O O O O O Ta Sm Sm O O O O Sm O Sm O", "tags": "1111110101100110011011001100011111101000000011001010110101000101010000002122121222221111211211111221122111122212122222112121221122222111112122111111111111111111111111", "positions_angstrom": [[2.131, 4.748, 12.025], [3.986, 5.998, 13.533], [9.2, 9.959, 10.806], [1.209, 0.422, 10.229], [10.156, 4.696, 10.993], [8.482, 0.186, 15.628], [4.453, 9.65, 6.971], [9.554, 8.793, 13.134], [8.537, 1.467, 6.522], [8.847, 6.806, 11.34], [3.708, 5.148, 12.2], [7.376, 3.233, 5.209], [0.946, 4.693, 7.211], [3.702, 2.236, 12.627], [5.717, 0.058, 10.728], [6.876, 3.673, 9.132], [5.668, 2.308, 6.734], [4.394, 9.953, 13.764], [1.635, 1.973, 10.466], [7.638, 4.477, 6.25], [7.591, 4.696, 10.181], [6.957, 2.121, 9.643], [7.037, 1.801, 5.994], [3.736, 7.984, 9.03], [0.625, 4.133, 12.138], [10.321, 10.259, 9.717], [4.227, 7.091, 6.623], [0.634, 2.072, 6.802], [2.06, 8.692, 7.104], [7.231, 9.447, 12.476], [4.456, 3.667, 12.433], [4.203, 5.927, 10.824], [9.084, 0.902, 13.007], [0.707, 2.561, 11.649], [0.394, 6.543, 13.178], [10.15, 5.696, 7.235], [8.012, 1.34, 16.629], [1.544, 3.213, 7.54], [5.978, 0.838, 9.381], [6.539, 0.26, 5.617], [0.088, 8.867, 8.936], [5.784, 6.479, 8.6], [7.687, 3.846, 7.748], [4.573, 2.698, 7.86], [5.922, 9.204, 11.561], [4.849, 7.031, 9.812], [0.469, 8.68, 7.354], [9.09, 5.178, 6.109], [5.94, 7.916, 10.624], [5.279, 3.87, 8.775], [4.632, 8.993, 12.505], [10.352, 9.984, 6.579], [3.102, 1.872, 11.172], [8.77, 10.002, 12.35], [9.738, 0.863, 8.709], [9.437, 7.126, 12.871], [5.798, 6.813, 6.992], [9.006, 5.543, 10.282], [4.536, 1.378, 8.816], [9.944, 0.983, 7.109], [3.575, 8.362, 7.441], [8.081, 2.811, 15.794], [6.461, 5.6, 6.163], [0.175, 8.235, 15.709], [6.073, 9.755, 6.834], [4.576, 1.006, 13.263], [9.519, 5.755, 8.728], [6.605, 8.215, 6.682], [3.15, 3.108, 7.199], [6.627, 10.364, 8.25], [1.504, 2.949, 9.128], [10.481, 7.232, 6.837], [4.582, 1.376, 22.974], [2.719, 9.154, 17.094], [1.079, 8.097, 24.363], [1.077, 9.351, 22.78], [4.811, 0.002, 19.12], [6.328, 5.513, 23.263], [8.078, 10.463, 19.231], [1.082, 6.626, 22.976], [6.328, 4.138, 24.733], [8.076, 9.353, 22.78], [9.829, 5.514, 23.263], [4.581, 2.846, 24.365], [9.616, 8.017, 20.298], [1.087, 4.595, 20.521], [9.692, 1.355, 19.554], [9.761, 5.347, 21.183], [8.079, 6.629, 22.973], [8.117, 7.885, 17.597], [2.834, 5.485, 21.23], [1.082, 4.1, 22.783], [7.198, 3.41, 18.678], [6.317, 0.032, 21.168], [2.635, 7.163, 18.25], [1.054, 9.279, 20.412], [6.522, 1.454, 19.432], [2.831, 1.698, 24.791], [2.829, 4.139, 24.741], [2.573, 2.35, 13.837], [8.154, 4.205, 20.557], [9.824, 1.699, 24.79], [2.831, 6.95, 24.791], [6.329, 5.062, 21.048], [8.031, 2.172, 20.6], [6.251, 6.76, 18.492], [1.146, 5.858, 18.95], [6.328, 9.39, 24.738], [8.079, 1.381, 22.965], [4.579, 6.628, 22.972], [2.872, 0.005, 21.105], [9.827, 0.263, 23.264], [4.406, 4.416, 20.524], [6.328, 6.947, 24.79], [9.829, 6.949, 24.789], [4.585, 9.352, 22.778], [4.576, 4.101, 22.782], [2.829, 0.264, 23.263], [2.855, 9.593, 14.281], [2.578, 3.406, 19.854], [1.078, 1.376, 22.98], [4.598, 9.274, 20.699], [4.581, 8.097, 24.363], [9.849, 10.452, 21.149], [2.829, 9.39, 24.732], [8.079, 2.847, 24.359], [7.991, 4.394, 17.143], [4.951, 2.524, 20.037], [8.079, 4.105, 22.777], [6.334, 1.696, 24.788], [8.078, 8.098, 24.364], [9.828, 4.141, 24.734], [6.331, 0.261, 23.262], [0.869, 8.276, 18.562], [8.134, 5.703, 19.016], [9.742, 6.98, 18.474], [8.028, 9.178, 20.693], [3.947, 3.924, 15.837], [1.079, 2.849, 24.367], [1.109, 3.492, 16.034], [2.83, 5.511, 23.268], [9.824, 9.39, 24.735], [6.299, 8.075, 20.124], [9.628, 5.574, 16.856], [4.47, 5.791, 18.981], [4.493, 5.998, 15.583], [2.688, 2.626, 15.728], [2.998, 8.206, 20.031], [8.441, 8.484, 15.449], [0.015, 3.989, 13.643], [6.484, 5.577, 16.739], [2.477, 6.441, 16.357], [4.943, 7.789, 17.379], [9.218, 1.69, 17.663], [3.367, 1.37, 17.015], [1.58, 9.478, 15.67], [4.838, 10.037, 16.962], [9.96, 2.029, 14.518], [1.011, 0.423, 19.263], [6.553, 1.072, 17.322], [0.972, 0.704, 15.589], [8.47, 6.753, 14.141], [3.024, 1.428, 19.296], [10.207, 3.259, 19.82], [0.597, 5.683, 15.161], [5.411, 9.61, 14.957]]}, "structure_after_r2SCAN": {"cell_angstrom": [10.5, 10.5, 30.0], "elements": "O O O O O O O O O O Si O O Si O Si O Si Si Si O O Si O Si Si O O O O O O O O O Si Si Si Si O O O O Si Si Si Si O O O O O O Si O Si Si Si O Si Si O O O Si O O O O O O O O O Hf O O Hf O O O O Hf Hf O Hf Hf O O O O O O O Hf Hf Hf O O O Hf O O O O Hf O O O O O Hf Hf O O O O Hf O O O Hf Hf O O Hf Hf O O O Hf O Hf O O Hf Hf O Hf O Hf O O O O Sm Ta O Sm O O O O O O Ta Sm Sm O O O O Sm O Sm O", "tags": "1111110101100110011011001100011111101000000011001010110101000101010000002122121222221111211211111221122111122212122222112121221122222111112122111111111111111111111111", "positions_angstrom": [[2.056, 4.813, 11.977], [3.993, 6.168, 13.271], [8.952, 9.919, 10.647], [1.061, 0.411, 10.353], [10.134, 4.798, 10.957], [7.755, 0.734, 15.447], [4.453, 9.65, 6.971], [9.424, 8.994, 13.009], [8.537, 1.467, 6.522], [8.805, 6.908, 11.267], [3.646, 5.165, 12.092], [7.376, 3.233, 5.209], [0.946, 4.693, 7.211], [3.549, 2.287, 12.649], [5.685, 0.036, 10.716], [6.876, 3.673, 9.132], [5.668, 2.308, 6.734], [4.192, 9.961, 13.776], [1.537, 1.971, 10.476], [7.638, 4.477, 6.25], [7.57, 4.722, 10.176], [6.954, 2.121, 9.654], [7.037, 1.801, 5.994], [3.736, 7.984, 9.03], [0.565, 4.188, 12.09], [10.229, 10.232, 9.72], [4.227, 7.091, 6.623], [0.634, 2.072, 6.802], [2.06, 8.692, 7.104], [7.048, 9.414, 12.521], [4.352, 3.681, 12.417], [4.128, 5.809, 10.658], [8.693, 1.045, 12.731], [0.602, 2.62, 11.617], [0.332, 6.862, 13.202], [10.15, 5.696, 7.235], [7.149, 1.894, 16.371], [1.544, 3.213, 7.54], [5.978, 0.838, 9.381], [6.539, 0.26, 5.617], [0.088, 8.867, 8.936], [5.784, 6.479, 8.6], [7.687, 3.846, 7.748], [4.573, 2.698, 7.86], [5.743, 9.187, 11.567], [4.803, 6.984, 9.784], [0.469, 8.68, 7.354], [9.09, 5.178, 6.109], [5.81, 7.854, 10.71], [5.279, 3.87, 8.775], [4.392, 9.09, 12.451], [10.352, 9.984, 6.579], [3.001, 1.848, 11.192], [8.541, 10.088, 12.189], [9.738, 0.863, 8.709], [9.355, 7.323, 12.785], [5.798, 6.813, 6.992], [8.965, 5.607, 10.258], [4.536, 1.378, 8.816], [9.944, 0.983, 7.109], [3.575, 8.362, 7.441], [7.177, 3.333, 15.524], [6.461, 5.6, 6.163], [-0.65, 8.519, 15.906], [6.073, 9.755, 6.834], [4.357, 1.046, 13.382], [9.519, 5.755, 8.728], [6.605, 8.215, 6.682], [3.15, 3.108, 7.199], [6.627, 10.364, 8.25], [1.504, 2.949, 9.128], [10.481, 7.232, 6.837], [3.651, 1.892, 22.758], [1.845, 9.786, 17.148], [0.149, 8.613, 24.147], [0.146, 9.867, 22.564], [3.975, 0.474, 18.885], [5.398, 6.029, 23.047], [7.163, 10.985, 18.998], [0.151, 7.142, 22.76], [5.397, 4.654, 24.517], [7.145, 9.869, 22.564], [8.898, 6.03, 23.047], [3.65, 3.362, 24.149], [8.679, 8.544, 20.054], [0.17, 5.116, 20.266], [8.75, 1.866, 19.352], [8.87, 5.877, 20.974], [7.148, 7.144, 22.757], [7.358, 8.445, 17.313], [1.895, 5.992, 21.019], [0.152, 4.616, 22.567], [6.212, 3.99, 18.504], [5.412, 0.556, 20.959], [1.862, 7.641, 18.187], [0.12, 9.768, 20.245], [5.611, 1.98, 19.18], [1.9, 2.214, 24.575], [1.898, 4.655, 24.526], [2.364, 2.528, 13.761], [7.269, 4.723, 20.349], [8.894, 2.215, 24.574], [1.9, 7.465, 24.575], [5.388, 5.642, 20.747], [7.088, 2.693, 20.376], [5.295, 7.01, 18.563], [0.392, 6.236, 18.613], [5.398, 9.905, 24.522], [7.149, 1.897, 22.749], [3.649, 7.144, 22.756], [1.95, 0.488, 20.874], [8.896, 0.779, 23.048], [3.436, 4.807, 20.396], [5.397, 7.463, 24.574], [8.898, 7.465, 24.573], [3.655, 9.868, 22.562], [3.646, 4.617, 22.566], [1.898, 0.779, 23.047], [2.787, 9.597, 14.558], [1.632, 3.808, 19.818], [0.148, 1.892, 22.764], [3.723, 9.794, 20.49], [3.65, 8.613, 24.147], [8.903, 10.97, 20.954], [1.899, 9.906, 24.516], [7.148, 3.363, 24.143], [7.117, 4.838, 16.946], [4.024, 2.97, 19.837], [7.149, 4.621, 22.561], [5.403, 2.212, 24.572], [7.148, 8.614, 24.148], [8.897, 4.657, 24.518], [5.401, 0.777, 23.046], [0.073, 8.68, 18.539], [7.275, 6.246, 18.845], [8.867, 7.54, 18.162], [7.118, 9.693, 20.472], [2.851, 4.776, 15.693], [0.148, 3.365, 24.151], [0.33, 3.487, 16.0], [1.899, 6.027, 23.052], [8.894, 9.906, 24.52], [5.407, 8.549, 19.973], [8.771, 5.91, 16.771], [3.48, 6.128, 18.816], [3.845, 6.781, 15.336], [2.073, 3.124, 15.537], [2.178, 8.646, 19.92], [7.664, 8.9, 15.126], [-0.125, 4.16, 13.549], [5.646, 6.122, 16.624], [1.7, 7.376, 16.067], [4.031, 8.204, 17.469], [8.26, 2.348, 17.478], [2.831, 1.939, 16.754], [0.992, 9.42, 15.553], [4.102, 10.378, 16.72], [9.392, 2.193, 14.42], [0.011, 0.879, 19.047], [5.701, 1.592, 17.051], [0.402, 0.595, 15.106], [8.387, 6.892, 14.032], [2.067, 1.856, 18.965], [9.249, 3.777, 19.634], [-0.083, 5.937, 15.181], [5.289, 9.494, 14.898]]}, "notes_on_the_results": {"known_limit": "Where our DFT code holds a lanthanide's 4f shell in the core, it uses pslibrary's PAW files with an added f projector. That projector was set by agreement with VASP, so a repeat in VASP isn't wholly independent. "}, "run_times": ["melt and quench of 2 cells with the learned potential PET-MAD, 64 runs (166 atoms): 3,091 to 5,809 s each on 4 vCPUs (AMD EPYC, Intel Xeon).", "r²SCAN relaxation in our DFT code, 128 runs (166 atoms): 147 to 1,119 s each on 16 vCPUs (AMD EPYC, Intel Xeon).", "HSE06 single point in our DFT code, 4 runs (166 atoms): 480 to 665 s each on 16 vCPUs (AMD EPYC)."]}